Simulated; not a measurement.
{"formula": "RbNaPaS3", "space_group": "P2_1/m", "property": "orbital make-up of the electronic states", "method": {"name": "r²SCAN+rVV10, with Löwdin's projections of the states", "program": "our DFT code", "known_error": "In our tests on 61 crystals, our DFT code and VASP agreed within 0.05 eV on a centre and 1 point on a share nine times in ten, but another choice of orbitals often changes a share by 10 to 60% of itself, and typically moves a centre by 0.1 eV, or by 0.3 for an early metal's d and 0.7 for a metal's p."}, "notes": ["Our DFT code projects the states on free atoms' orbitals, made orthogonal by Löwdin's method, and our own script averages over energy, so counts and shares are approximate.", "A shell's centre is the mean energy of the middle 80% of its filled states, over all its element's atoms, and its marks are the means around their 10% and 90% points. Its count includes its share of the bonds, so a formally empty shell has one too.", "Energies are from the valence-band top, and states are counted down to −12 eV, or −17 for Rb 4p, Pa 6d and S 3p. A shell may have gaps between its marks, so its centre is a mean and needn't be a level. Weight in a distant band can pull a mark far out, and the centre too.", "In reality the 5f states of Pa are much changed by spin–orbit coupling and by correlation, which are left out, so their figures are only a rough guide.", "The shares of the highest filled and the lowest empty state are means over any states that are degenerate with them. Those within 0.3 eV can differ, since a flatter band nearby can outweigh that state.", "The rest of the states lies in shells that aren't named, such as most elements' outer s, or in no orbital, as between the atoms. Most metals' empty p shells aren't projected on, so their neighbours' counts and shares take in part of that weight.", "The d shell of Pa is wide enough to take in part of the neighbours' states, so its weight in the filled states can be too high.", "These states are calculated without spin–orbit coupling, which would split Rb 4p.", "The remaining notes are on the crystal's structure and ground state.", "Few compounds of Pa have been made, so a missing competing phase is likelier than usual.", "A partly filled 5f shell has several states in r²SCAN, and a calculation can end in one that is up to 0.1 eV per atom above the lowest, with another gap and another ranking of the magnetic orders.", "r²SCAN puts the filled 5f levels of protactinium too high and the empty ones too low, so the real gap may be much wider than r²SCAN's.", "With spin–orbit coupling a gap in r²SCAN+rVV10 is usually too narrow, so it needn't be nearer the real one than the gap without.", "r²SCAN+rVV10 can choose the wrong magnetic order, or give one to a crystal that really has none."], "caution": "The crystal's structure or ground state is in some doubt; see the notes after the results.", "structure": {"cell": {"a": 7.892, "b": 4.156, "c": 9.823, "beta": 92.99}, "sites": [["Rb", "2e", 0.0746, 0.25, 0.1667], ["Na", "2e", 0.757, 0.25, 0.5021], ["Pa", "2e", 0.4185, 0.25, 0.8121], ["S", "2e", 0.1356, 0.25, 0.6639], ["S", "2e", 0.4403, 0.25, 0.3247], ["S", "2e", 0.6899, 0.25, 0.017]], "relaxed_in": "r²SCAN+rVV10", "starting_structure": "a calculated one from the Alexandria database"}, "values": {"filled_shells": {"Rb 4p": {"electrons_per_atom": 6.0, "centre_eV": -11.89, "lower_mark_eV": -12.6, "upper_mark_eV": -11.6}, "Pa 6d": {"electrons_per_atom": 2.4, "centre_eV": null, "lower_mark_eV": null, "upper_mark_eV": -2.9}, "Pa 5f": {"electrons_per_atom": 1.8, "centre_eV": -1.29, "lower_mark_eV": -3.5, "upper_mark_eV": 0.0}, "S 3p": {"electrons_per_atom": 4.8, "centre_eV": -3.3, "lower_mark_eV": -4.6, "upper_mark_eV": -2.3}}, "shares_within_0.3_eV_of_the_valence_band_top_percent": {"Pa 5f": 97, "Pa 6d": 1, "S 3p": 1, "the rest": 1}, "shares_within_0.3_eV_of_the_conduction_band_bottom_percent": {"Pa 5f": 74, "Pa 6d": 17, "S 3p": 3, "the rest": 5}, "shares_of_the_highest_filled_state_percent": {"Pa 5f": 99}, "shares_of_the_lowest_empty_state_percent": {"Pa 5f": 77, "Pa 6d": 13, "S 3p": 3, "the rest": 6}, "other_spins_edge_below_the_valence_band_top_eV": 2.02, "other_spins_edge_above_the_conduction_band_bottom_eV": 0.26, "top_and_bottom_have_opposite_spins": false}, "ground_state": {"method": "r²SCAN+rVV10", "program": "our DFT code", "energy_above_hull_meV_per_atom": 59, "magnetic_order": "ferromagnetic", "kind_of_order_is_decided_in_this_method": false}, "notes_on_the_results": {"notes": ["Part of Pa 6d lies far down, among the s bands, which pull its lower mark down to −13.3 eV, and can pull its centre too, which comes out at −5.36 eV, so neither is given as a value.", "The highest energy at which Rb 4p holds most of the states is −11.39 eV, and the next band begins 6.20 eV above that.", "The remaining notes are on the crystal's structure and ground state.", "The crystal's relaxation moved far from the starting structure.", "The ground state's moments on protactinium are the spins alone, without the orbital moments that spin–orbit coupling brings. The real moments on protactinium, and their order, may be quite different, or they may vanish.", "The magnetic order is undecided, since the lowest states are too close to rank with confidence.", "The gap depends on the order: in r²SCAN+rVV10 and on the same k-points, another state, with opposed spins and no net moment, has a gap that is 0.07 eV wider.", "The magnetic order is in doubt, since the runs that ranked the orders may have filled the orbitals differently."]}, "run_times": {"this_property": ["Our DFT code, r²SCAN+rVV10 single point with density of states (24 atoms, 48 k-points, 294-point k-mesh for the density of states, spin-polarised): 5.6 min on 16 vCPUs (Intel Xeon)."]}}